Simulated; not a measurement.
{"material": "amorphous Ge₂₇Si₂₄Se₂₆Te₂₃", "nominal_atomic_percent": {"Ge": 27.0, "Se": 26.0, "Si": 24.0, "Te": 23.0}, "how_its_cells_were_made": "A learned potential (a NEP) cooled 6 melts of about 100 atoms (starting temperature 1200 K) at 0.7 K/ps, under 0.3 GPa, and another, PET-MAD, annealed them. VASP, in r²SCAN+rVV10 without spin, then relaxed each glass's atoms and volume at 0 K. The melts were cooled under a load, which was chosen to bring six trial glasses near their measured densities. So fast a quench leaves more disorder than a real glass has, and the composition may really crystallise or unmix.", "cell": "Number 1 of 6. One cell's values scatter about the glass's.", "atoms_in_the_cell": {"Ge": 27, "Se": 26, "Si": 24, "Te": 23}, "structure": {"method": "A learned potential's quench, last relaxed in r²SCAN+rVV10 by our DFT code.", "cubic_cell_side_angstrom": 14.266, "positions_angstrom": {"Ge": [[14.22, 1.66, 10.2], [7.64, 13.17, 3.47], [4.43, 3.64, 3.72], [9.05, 8.62, 12.52], [9.14, 1.58, 1.49], [6.52, 11.0, 4.05], [3.75, 12.12, 9.08], [13.73, 5.91, 2.31], [8.44, 2.41, 3.69], [11.55, 7.72, 5.02], [7.18, 1.16, 0.03], [6.35, 10.53, 6.53], [4.64, 2.6, 7.48], [11.49, 0.28, 13.69], [3.94, 14.25, 1.98], [12.58, 12.48, 5.76], [10.4, 0.73, 11.47], [3.42, 10.02, 10.33], [10.16, 4.66, 12.72], [10.82, 2.64, 14.21], [12.52, 3.65, 1.51], [2.4, 1.49, 9.87], [14.2, 11.95, 11.61], [6.78, 3.48, 6.54], [6.84, 4.31, 4.21], [2.81, 0.84, 7.56], [12.67, 0.85, 8.24]], "Se": [[0.23, 4.95, 4.34], [4.6, 10.09, 2.86], [0.43, 10.25, 13.63], [2.85, 5.75, 6.57], [2.33, 2.91, 0.21], [9.56, 13.51, 2.02], [7.83, 7.28, 3.94], [0.72, 7.99, 1.91], [5.61, 7.32, 14.02], [1.07, 9.38, 10.06], [9.77, 6.64, 9.92], [3.87, 10.44, 12.66], [8.55, 10.02, 10.65], [2.29, 7.02, 12.87], [13.76, 1.73, 2.4], [6.52, 0.97, 3.79], [11.92, 9.14, 8.88], [5.77, 3.1, 0.33], [4.74, 8.02, 10.21], [11.05, 4.36, 3.38], [10.45, 6.12, 6.45], [13.37, 5.47, 8.76], [8.59, 6.0, 0.82], [11.79, 11.58, 12.1], [1.88, 13.46, 1.05], [0.19, 12.75, 4.18]], "Si": [[3.2, 3.6, 5.85], [7.62, 6.69, 13.08], [8.4, 9.49, 3.66], [9.63, 8.8, 9.11], [8.33, 7.0, 6.19], [8.39, 9.14, 7.09], [1.32, 8.35, 4.11], [9.54, 1.19, 5.55], [12.05, 7.04, 9.84], [13.26, 3.87, 10.45], [3.04, 9.97, 4.57], [9.65, 9.65, 1.7], [0.91, 1.23, 0.71], [2.17, 12.79, 7.39], [10.31, 7.49, 1.15], [2.13, 6.23, 4.47], [12.92, 7.15, 12.04], [2.14, 12.09, 5.13], [4.07, 2.37, 1.69], [0.68, 8.43, 12.1], [11.54, 6.55, 2.91], [12.33, 10.2, 13.83], [11.29, 8.14, 13.39], [4.23, 8.19, 12.44]], "Te": [[7.56, 4.49, 11.9], [3.82, 5.96, 2.68], [12.02, 0.9, 5.33], [8.19, 10.51, 14.15], [14.02, 12.69, 8.22], [10.77, 3.25, 10.45], [8.76, 13.06, 5.88], [10.65, 13.6, 9.25], [13.76, 4.87, 12.71], [10.19, 10.03, 5.44], [3.47, 13.71, 11.15], [6.7, 5.88, 7.7], [1.13, 2.19, 6.13], [13.82, 8.76, 5.91], [8.82, 2.37, 7.65], [6.15, 12.56, 8.17], [3.99, 13.7, 4.56], [4.21, 9.03, 6.65], [14.0, 0.61, 12.74], [7.76, 0.69, 11.74], [5.83, 13.21, 0.52], [4.03, 3.52, 9.87], [11.9, 10.8, 2.01]]}}, "density": {"method": "The volume that VASP's r²SCAN+rVV10 gave after the learned potential's quench.", "known_error": "It was about 4% under the measured density in 32 chalcogenide glasses and films.", "g_per_cm3": 4.36}, "thermal_conductivity": {"method": "Calculated by the harmonic theory of Allen and Feldman, in r²SCAN+rVV10 without spin, by our plane-wave PAW DFT code. That relaxed the cell's atoms again at its volume, to 0.003 eV/Å, and found its force constants by perturbation theory, at 300 eV and Γ. They were interpolated to 4×4×4 wavevectors, with the long-ranged forces of the Born charges. A mode's diffusivity sums its couplings to the others by the heat flux, and we gave that sum's delta function a Gaussian's standard deviation of 0.47 meV, which is four spacings of the lower half of the modes. The modes have Bose–Einstein statistics, and the structure is frozen at every temperature. Anharmonicity, the long free paths of sound waves, any electrons' heat and a film's interfaces are left out.", "known_error": "It usually reads low, and it failed its check on changes. For about 35 chalcogenide glasses and films at room temperature, it gave a median of about 0.75 of the measured value, and 0.6 to 1.15 for eight in ten. Most bulk selenides read about 0.7, as did Ge₂Sb₂Te₅, the best-measured film, while one laboratory's films and two Te-rich glasses mostly read high. It followed the changes among bulk Ge–Ga–Se glasses, but among like tellurides it did worse than assuming none. Other temperatures are unchecked, and many such glasses soften or crystallise below 600 K.", "at_300_k_w_per_m_k": 0.163, "along_x_y_and_z_at_300_k_w_per_m_k": [0.196, 0.138, 0.155], "by_temperature_w_per_m_k": {"100 K": 0.145, "150 K": 0.155, "200 K": 0.16, "250 K": 0.162, "300 K": 0.163, "400 K": 0.165, "500 K": 0.165, "600 K": 0.166}}, "dielectric_response": {"method": "Perturbation theory in r²SCAN+rVV10 by our DFT code, on one shifted k-point, with the ions' part from the harmonic modes at Γ. One soft mode can dominate that part in a cell.", "known_error": "These weren't checked against measurements, and defect levels in a quenched cell's gap can inflate them. In 99 chalcogenide cells the electronic constant was a median 6% above that of a method in VASP, and the static one 9%. In this cell, the program warned that the k-points may be too few for this response.", "electronic_dielectric_constant": 10.0, "static_dielectric_constant": 14.2, "mean_born_charges_e": {"Ge": 1.38, "Se": -1.59, "Si": 1.42, "Te": -1.31}}, "run_times": ["r²SCAN+rVV10 relaxation, perturbation theory with a field and Allen–Feldman sums in our DFT code (100 atoms): 708 s on 16 vCPUs (AMD EPYC)."]}